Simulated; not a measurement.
{"step": "CH3CH(CH3)CH3* → CH3C(CH3)CH3* + H*", "face": "HfN(100)", "about": "Part of a network of reactions for the thermal atomic layer deposition of HfN on itself. The slab was cut from the crystal at rev-vdW-DF2's lattice (a = 4.529 Å), and is 6.9 Å thick, with its lowest 50% of atoms held and Hf and N outermost. In rev-vdW-DF2 it had the lowest surface energy of 6 endings with the film's own formula, of 6 low-index faces that aren't polar, each in its smallest cell. In rev-vdW-DF2's tests of this slab with Cl, CO and an adatom, a finer k-mesh than the energies' moved an energy of adsorption by up to 0.02 eV (1.1%), a wider cell (where the site was the same) by 0.01 eV (0.6%), and more held layers by 0.07 eV (3.0%), where the percentages are of those energies' mean size. Its low work function can bring the program's warning of density in the vacuum, but 7.5 Å more vacuum moved the energies of NH₃, NH₂ and Br by at most 0.001 eV (0.1% of their binding). Vibrations are taken on a rigid slab, so by the reduced mass the stretch of a bond to one of its N, other than H's, can be a quarter or more too low.", "method": "Plane-wave PAW DFT in our DFT code. rev-vdW-DF2 made the structures and vibrations, from starts that learned potentials proposed, and r²SCAN+rVV10, optB88-vdW and RPBE are single points on those structures. optB88-vdW is close kin to rev-vdW-DF2, so their agreement shows little, and RPBE has no dispersion, so it binds large fragments too weakly. A star marks what is adsorbed. Each fragment is alone in its cell on a clean face, where a film that grows is crowded and rough. Energies are electronic, with no zero-point energy unless they say so. The slab is Hf40N40, with its lowest 40 atoms held, in a cell of 1.03 nm² by 25 Å, with a dipole correction. Its k-mesh is 2×2 shifted for structures and 3×3 for energies, which are extrapolated from a Gaussian smearing of 0.2 eV. Each energy had a search for lower electronic states. rev-vdW-DF2's also tested for a magnet, and the other methods have spin only where it found one. Wavenumbers are with the slab held still, so by the reduced mass the stretch of a bond to one of its atoms is too low, by up to about half where that atom is much the lighter. Reactants and products are each at their lowest found, and apart, from runs that aren't among those timed here. Free molecules and solids were relaxed in rev-vdW-DF2 too, in cells and meshes of their own, and each method has one cutoff for them and the slab. Atoms count as bonded within 1.22 times the sum of their covalent radii plus 0.1 Å, and hollows of different stacking aren't told apart.", "search": "The learned potential PET-MAD began 18 scans and 40 guesses with the bonds half made, and refined the lowest, which it also tried at 24 other places. Another learned potential climbed from 32 copies of the lowest tops. DFT tried 2 of the lowest paths, and a lower one may exist. Moves between sites and conformers are taken to be faster than the step. One calculator jumped between all these structures, which is the likely cause of any warning on its trajectory's energy.", "known_errors": ["Against 15 barriers of small molecules on Ru, Rh, Ir and NiAl, derived from measurements (three are those of functionals that match molecular beams, one of them RPBE), the mean absolute error was 0.41 eV (46% of the mean size) in rev-vdW-DF2, 0.50 (55%) in r²SCAN+rVV10, 0.35 (39%) in optB88-vdW and 0.16 (18%) in RPBE. On average rev-vdW-DF2 put the 7 from the gas 0.56 eV (77%) too low, the 5 splittings on the surface 0.29 eV (31%) too low and the 3 recombinations 0.28 eV (22%) too high. In rev-vdW-DF2, 29 differences between them of over 0.2 eV (0.87 on average) were 58% off, and 86% had the right sign. So rev-vdW-DF2 missed our pass mark (0.2 eV and 25%, with differences under 50% off and 85% right in sign). RPBE met it. Trends between faces are barely tested. No measured case had a halogen, a precursor or a large ligand, or was on Mo or a silicide.", "A random 162 steps were searched again on PET-MAD alone, about three times as hard and from another seed. In rev-vdW-DF2 its top was over 0.1 eV lower (about 14% of a typical barrier) in 24, and that much higher in 11. Only 10 of the lower ones were converged saddles that lead to the products, and those were at most 0.5 eV lower.", "As a test of the program alone, VASP made r²SCAN+rVV10 single points on the same structures for 1099 steps of smaller fragments without spin. Its barriers differed from our DFT code's by a mean 0.004 eV (0.6% of their mean size), and by at most 0.03."], "outcome": "The top is a saddle that was converged on DFT's forces, with a negative curvature along its mode. DFT relaxations from its two sides gave the structures before and after it. Those could stop at 0.05 eV/Å, so either may be a shelf and no true minimum.", "top_above_the_reactants_eV": {"rev-vdW-DF2": 1.47, "r²SCAN+rVV10": 1.47, "optB88-vdW": 1.45, "RPBE": 1.71, "range": "0.26 eV, 17% of their mean size (0.02 eV without RPBE)"}, "top_above_the_free_molecule_eV": {"rev-vdW-DF2": 1.04, "r²SCAN+rVV10": 0.88, "optB88-vdW": 0.92, "RPBE": 2.02, "range": "1.14 eV, 94% of their mean size (0.16 eV without RPBE)", "signs": "agree"}, "reaction_energy_eV": {"rev-vdW-DF2": -0.11, "r²SCAN+rVV10": -0.42, "optB88-vdW": -0.28, "RPBE": 0.0, "range": "0.42 eV, 207% of their mean size (0.31 eV without RPBE)", "signs": "too near zero to tell"}, "rates": {"about": "By transition-state theory, at kT/h over the highest in free energy of the top and the two sides, with no tunnelling, diffusion or count of equivalent paths. Where two fragments meet, a constant is per site, and is to be multiplied by both coverages. The adsorbate's atoms vibrate harmonically on a rigid slab, with imaginary modes and those under 50 cm⁻¹ raised to that, which understates the entropy of what is loosely bound.", "°C": [200, 300, 400], "forward": {"rev-vdW-DF2_zero_point_change_to_the_top_eV": -0.19, "rev-vdW-DF2_prefactor_over_the_top_at_300_°C_per_s": "9.5e+11", "log10_rate_constant_per_s": {"rev-vdW-DF2": [-1.8, 0.7, 2.4], "r²SCAN+rVV10": [-1.7, 0.7, 2.4], "optB88-vdW": [-1.6, 0.8, 2.5], "RPBE": [-4.3, -1.4, 0.6], "range": [2.7, 2.2, 1.9], "range_without_RPBE": [0.2, 0.1, 0.1]}}, "backward": {"rev-vdW-DF2_zero_point_change_to_the_top_eV": 0.03, "rev-vdW-DF2_prefactor_over_the_top_at_300_°C_per_s": "7.5e+12", "log10_rate_constant_per_s": {"rev-vdW-DF2": [-4.3, -1.3, 0.8], "r²SCAN+rVV10": [-7.6, -4.0, -1.5], "optB88-vdW": [-5.9, -2.6, -0.3], "RPBE": [-5.6, -2.4, -0.1], "range": [3.3, 2.7, 2.3], "range_without_RPBE": [3.3, 2.7, 2.3]}}, "from_the_gas": {"about": "Of an ideal gas that is trapped at every collision, and then either leaves or takes this step, on 15 sites a nm².", "collisions_per_site_and_s_at_10_Pa": [11000.0, 9600.0, 8900.0], "log10_chance_per_collision": {"rev-vdW-DF2": [-13.3, -11.5, -10.2], "r²SCAN+rVV10": [-11.6, -10.1, -9.0], "optB88-vdW": [-12.1, -10.5, -9.4], "RPBE": [-23.8, -20.2, -17.6], "range": [12.2, 10.1, 8.6], "range_without_RPBE": [1.7, 1.4, 1.2]}}}, "in_rev-vdW-DF2": {"apart": {"CH3CH(CH3)CH3*": "no bond to the slab", "CH3C(CH3)CH3*": "C to 1 Hf", "H*": "H to 1 Hf"}, "along_the_path": {"before": {"eV_against_the_top_on_the_structures_mesh": -1.4, "parting_C5–H6_Å": 1.12, "bonded": "H to 1 Hf"}, "top": {"eV_against_the_top_on_the_structures_mesh": 0.0, "parting_C5–H6_Å": 1.62, "bonded": "C to 1 Hf; H to 1 Hf"}, "after": {"eV_against_the_top_on_the_structures_mesh": -1.64, "parting_C5–H6_Å": 3.83, "bonded": "C to 1 Hf; H to 1 Hf"}}, "at_the_top": {"bonds_to_the_slab_Å": {"C5–Hf(s)": [2.63], "H6–Hf(s)": [1.93]}, "own_bonds_Å": {"C1–C5": 1.52, "C5–C7": 1.53, "C5–C11": 1.54}, "bader_charge_e": -0.61, "bader_charges_e": {"C1": 0.02, "C5": -0.17, "C7": 0.03, "C11": -0.0}, "work_function_eV": {"clean": 2.87, "with_it": 2.98}, "d_band_centre_of_the_bonded_atoms_when_clean_eV": 1.44, "largest_move_of_a_slab_atom_Å": 0.21, "wavenumbers_cm-1": "1031i 48 60 77 167 196 238 259 309 316 374 377 434 768 888 911 930 940 977 1008 1092 1161 1184 1316 1330 1359 1407 1415 1422 1430 1437 1444 1533 2825 2836 2884 2888 2890 2948 2950 2970 2980", "structure_Å": "C1 0.00 0.00 3.02; H2 -0.12 -0.22 4.10; H3 -0.43 -0.87 2.48; H4 -0.61 0.89 2.79; C5 1.47 0.21 2.66; H6 1.29 1.36 1.54; C7 2.08 1.27 3.57; H8 3.14 1.46 3.30; H9 2.06 0.95 4.62; H10 1.55 2.23 3.49; C11 2.24 -1.10 2.89; H12 3.31 -1.02 2.64; H13 2.18 -1.38 3.97; H14 1.80 -1.95 2.34; Hf(s) 1.72 0.22 0.04"}}, "notes": ["In RPBE the reactant lies above the free molecule at this structure, so that method's rates here mean little.", "No barrier was sought between the gas and its adsorbed state."], "run_times": ["a search for a fragment's poses with the learned potential PET-MAD (94 atoms): 597 s on 16 vCPUs (Intel Xeon).", "a search for a step's saddles with the learned potential PET-MAD (94 atoms): 1,531 s on 16 vCPUs (Intel Xeon).", "rev-vdW-DF2 search for a saddle and its ends in our DFT code, with the learned potential PET-MAD choosing the steps (94 atoms): 1,099 s on 16 vCPUs (AMD EPYC).", "rev-vdW-DF2 relaxation of a slab in our DFT code (80 atoms): 41 s on 16 vCPUs (AMD EPYC).", "rev-vdW-DF2 single point on a slab in our DFT code, with a search for lower electronic states, 3 runs (80 to 94 atoms): 50 to 641 s each on 16 vCPUs (AMD EPYC, Intel Xeon).", "r²SCAN+rVV10 single point on a slab in our DFT code, with a search for lower electronic states, 2 runs (80 to 94 atoms): 185 to 480 s each on 16 vCPUs (AMD EPYC).", "optB88-vdW single point on a slab in our DFT code, with a search for lower electronic states, 2 runs (80 to 94 atoms): 68 to 182 s each on 16 vCPUs (AMD EPYC, Intel Xeon).", "RPBE single point on a slab in our DFT code, with a search for lower electronic states, 2 runs (80 to 94 atoms): 60 to 81 s each on 16 vCPUs (AMD EPYC).", "searches for saddles and their ends with a learned potential, and not DFT (94 atoms): 31 s on one shared H100.", "rev-vdW-DF2 force constants of an adsorbate by finite differences in our DFT code, 3 runs (94 atoms): 442 to 2,143 s each on 16 vCPUs (AMD EPYC, Intel Xeon)."]}